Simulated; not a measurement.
{"formula": "Cu3TaTe4", "space_group": "P-43m", "property": "point defect", "of": {"defect": "Ti on Ta's site"}, "method": {"name": "HSE06 supercell at one k-point, with the atoms held where r²SCAN+rVV10 left them after a search in PBEsol, and corrected for its size", "program": "VASP 6.6.1, with our DFT code for the band gap and the permittivities, and pydefect 0.10.1 for the correction", "known_error": "Only two deep acceptors' levels were checked, which were 0.06 and 0.13 eV deeper than measured."}, "notes": ["Charges from +1 to −1 were calculated, in a supercell of 48 atoms whose images lie 10.2 Å apart. There, at one mean-value k-point, away from Γ, VASP relaxed eight defect structures with PBEsol, and then, with r²SCAN+rVV10, the best at each charge that the defect held. A relaxation stops, often at its first step in the second functional, once it is predicted to gain under 4 meV more in the first or 8 meV in the second, and that gain is counted. One that runs out of steps may have up to 50 meV left. The size correction (after Kumagai and Oba) uses a static permittivity of 9.2.", "Where Ti has a partly filled d or f shell, its levels are less sure, since its structures and spins come from semilocal functionals, and a hybrid too can misplace such a shell.", "Only the nearest neighbours are listed, so longer bonds may be left out.", "The remaining notes are on the crystal's structure and ground state.", "r²SCAN+rVV10 puts Cu's and Ag's filled d levels too high, so such a compound's gap is typically 0.6 to 1.1 eV too narrow, and can close."], "caution": "Some of these results are doubtful; see the notes after them.", "structure": {"cell": {"a": 5.903}, "sites": [["Cu", "3c", 0, 0.5, 0.5], ["Ta", "1b", 0.5, 0.5, 0.5], ["Te", "4e", 0.2409, 0.2409, 0.2409]], "relaxed_in": "r²SCAN+rVV10", "starting_structure": "a calculated one from the Materials Project"}, "values": {"host_band_gap_eV": 1.72, "stable_charges": [0, -1], "transition_levels": [{"charges": "0/-1", "above_valence_band_eV": null, "below_conduction_band_eV": null}]}, "ground_state": {"method": "r²SCAN+rVV10", "program": "our DFT code", "energy_above_hull_meV_per_atom": 0, "magnetic_order": "none"}, "notes_on_the_results": {"notes": ["VASP then ran HSE06 on two of the defect's structures and on the perfect cell, with the atoms held. Those are the states that were stable in r²SCAN or might become so, with any other spin that lay lowest in PBEsol but that neither of the two could hold, and the hybrid hasn't tested any other charge. The valence-band top is the perfect cell's highest level, moved by r²SCAN's step from its k-point to the true top, and the gap of 1.7 eV is HSE06's by our DFT code. These values leave out spin–orbit coupling, which narrows the ground state's gap by 0.09 eV.", "A carrier is widely spread in the hybrid. In so small a cell its exchange with itself and the size correction then make its level too deep, so that isn't settled. In our tests such acceptors came out 0.15 to 0.35 eV deeper than measured.", "As the Fermi level rises through the gap, the defect's charge goes from 0 to −1. (0/−1) isn't settled, and came out 0.24 eV above the valence-band top and 1.48 eV below the conduction-band bottom. No positive state was found to be stable in the gap.", "Counting from the valence-band top, the study from r²SCAN+rVV10's energies, in the same gap, has (0/−1) shallow, about 0.098 eV from the valence-band top by a hydrogen-like model.", "At a charge of −1, it has 4 Te at 2.64 Å and 6 Cu at 2.94 to 2.96 Å, where Ta had 4 Te at 2.65 Å and 6 Cu at 2.95 Å. At a charge of 0, with one unpaired electron, it has 4 Te at 2.63 Å and 6 Cu at 2.94 to 2.97 Å, where Ta had 4 Te at 2.65 Å and 6 Cu at 2.95 Å.", "At a charge of 0 a carrier has a wide orbital, which in so small a cell gains up to 0.11 eV too much by exchange with itself, so it may be bound that much less."]}, "run_times": {"this_property": ["Our DFT code, r²SCAN single point, 2 runs (8 atoms): 6 s (54 k-points) and 14 s (256 k-points) on 4 vCPUs.", "Our DFT code, r²SCAN single point with band energies, 3 runs (8 atoms): from 7 s (5×5×5 k-mesh, bands at 4 k-points) to 19 s (54 k-points, bands at 29 k-points) on 4 vCPUs, summing to 38 s.", "Our DFT code, HSE06 single point with band energies (8 atoms, 5×5×5 k-mesh, bands at 6 k-points): 1.9 min on 16 vCPUs (Intel Xeon).", "Our DFT code, r²SCAN DFPT Γ-point phonons, permittivity and Born charges with their ground state (8 atoms, 5×5×5 k-mesh, further k-points of its own for the field's response): 22 s on 16 vCPUs (AMD EPYC).", "pydefect, finite-size charge corrections, 9 runs: 2 to 3 s each on 4 vCPUs, summing to 20 s.", "Its runs, timed or not, include those on the perfect crystal, and the semilocal search for the defect's structures."]}}